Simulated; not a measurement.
{"film": "amorphous In–Zn oxide (In:Zn = 1:5)", "defect": "one added H", "method": "Plane-wave PAW DFT in VASP 6.6.1, with the potentials In_d, Ga_d_GW, Zn, O and H, at 450 eV, in a periodic amorphous cell of about 72 metal atoms, made self-consistent at the one k-point (¼, ¼, ¼). Each run begins with a rough one in PBEsol, which in a charged cell gives a BRMIX warning, as it starts from neutral atoms. Every run is a single point at a structure that r²SCAN relaxed in our DFT code, in a cell that a learned potential had quenched. A defect's structure is a minimum from a search about one site. It needn't be the lowest there, nor its charge the stable one. The cell has one defect for about 100 O, and a uniform background cancels any charge. Its O are matched to the perfect film's by the least movement, which also names any vacant site, and a distance from the defect is from the nearest of that site and its H. The O K edge is the absorption of X-rays by one O's 1s electron, in the dipole approximation, as the mean of three polarisations. The cell is made self-consistent, without spin, with a whole 1s electron or half of one taken from that O and from the cell, in the meta-GGA r²SCAN or LAK. With that density held, the empty levels are found at four special k-points. A line's energy is its level, plus the cost in total energy of the whole hole in the same functional, plus one constant for each method, which puts crystalline ZnO's highest peak at 537.6 eV, the median of seven published spectra, which span 1.1 eV. Lines are Gaussians, 1 eV wide at half height, and there are no vibrations or excitations of a second electron. Everything is for 528 to 548 eV. The edge is where the cross-section first reaches 0.25 Mb, the mean energy is weighted by it, and a peak is a maximum that stands out by 3% of the highest. An initial-state shift is the depth of r²SCAN's 1s level with no hole, less the mean in the perfect cell. For that, the levels of the half of the atoms that lie furthest from the defect are aligned with the perfect cell's. The O is the hydroxyl's, or at a vacancy the one within 4 Å whose level the vacancy changes most, up or down. It's compared with the O at the same site of the perfect film. A film's spectrum would be the mean over all its O. The initial-state shifts aren't corrected for the charged defect's periodic images or background. In, Ga and Zn count as bonded to O within 2.65, 2.35 and 2.5 Å, and to H within 2.45, 2.2 and 2.25, and H to O within 1.3.", "film's_making": "The film is modelled by 6 cubic, periodic and stoichiometric cells of 150 atoms, with no surface and no hydrogen of their own. A learned potential cooled each from a melt, at 30 K/ps from 1,900 to 700 K, at no pressure. Most compositions were cooled more slowly, but those like this one then tend to crystallise. 2 more of this film's cells were dropped for beginning to crystallise. r²SCAN relaxed the cells to zero pressure, though a cube keeps a shear stress of about 1 GPa, and aged them: it put a vacancy (neutral, and +2) or a proton at each O, or a hydride beside each metal atom, relaxed, undid that and relaxed again, and kept any form that was over 0.04 eV lower with no O–O or metal–metal bond. A wider search can still find lower ones. A sputtered or ALD film isn't made so, and its structure may differ.", "known_errors": "At three sites in r²SCAN with a whole hole, a 3×3×3 mesh in place of the four k-points changed the cross-section by 1% on average, and moved the edge and peaks by at most 0.1 eV, though a faint peak can come or go. No larger cell was tried, and no second code has repeated a spectrum.", "lab_check": "Six measured peaks of crystalline β-Ga₂O₃, In₂O₃ and Mg(OH)₂ were compared with our nearest ones. On the scale that we had fixed beforehand, from the highest peaks of ZnO and MgO, r²SCAN's with a whole hole were 1.0 eV off on average, or 30% of the peaks' spacing, which misses our bar of 15%. That matched different peaks of MgO, so after seeing the spectra we set the scale here on ZnO alone. On it the miss is 0.5 eV (15%) with a whole hole in either functional, which is no fresh test. Half a hole does as well on the oxides, but gives no separate first peak in the hydroxide. The heights weren't checked, and we found no measured spectrum of a film like these or of a defect.", "series": "O K edges: added H atoms in amorphous In–Zn oxide (In:Zn = 1:5)", "cell": {"name": "cell 4, site 113", "atoms_with_no_defect": "In12 Zn60 O78", "side_Å": 12.29, "film's_density_g/cm³": 5.92}, "charge": "+1", "hydrogen_is": "a hydroxyl", "atoms_within_4_Å_of_the_defect_or_described_below,_by_their_numbers_in_this_cell,_xyz_in_Å": "H 150: 0.00 0.00 0.00; O 129: -1.00 0.16 0.18; O 146: 1.33 -0.60 -0.16; Zn 59: -1.58 -0.90 -1.42; Zn 70: -1.01 -0.39 2.07; Zn 33: -1.65 1.80 -0.80; Zn 46: 0.92 -2.34 0.65; Zn 31: 2.51 0.41 0.96; In 11: 1.75 -0.71 -2.20; O 75: -0.22 2.90 -0.17; Zn 20: 0.83 2.44 1.37; O 140: -0.10 -1.84 -2.35; O 113: 0.31 -1.79 2.44; O 143: -1.70 0.75 -2.52; O 99: 1.45 1.38 -2.60; O 131: 1.73 1.05 2.60; O 103: 2.66 2.21 0.08; Zn 32: 1.45 2.88 -1.33; O 112: -2.46 -1.72 1.87; O 138: -0.65 -3.48 0.14; O 102: -1.28 0.98 3.42; Zn 34: 1.81 -0.85 3.27; O 145: -3.15 -1.96 -1.12; Zn 24: -0.21 1.40 -3.64", "O": "atom 129", "is": "a hydroxyl's O", "neighbours_(and_how_many_O_each_metal_has)": "Zn at 1.97 Å (4 O), Zn at 2.01 Å (4 O), Zn at 2.02 Å (4 O); H at 1.032 Å", "from_the_defect_Å": 1.03, "in_the_perfect_film": "Zn at 1.91 Å (4 O), Zn at 1.96 Å (4 O), Zn at 2.01 Å (4 O), Zn at 2.24 Å (4 O)", "moved_from_there_Å": 0.23, "initial-state_shift_in_r²SCAN_eV": 0.37, "of_which_the_change_from_the_perfect_film_eV": 0.72, "absorption_in_the_perfect_film": {"cross-section_in_Mb_at_every_0.5_eV_from_528_eV": {"r²SCAN, whole hole": "0.00 0.00 0.00 0.00 0.01 0.03 0.09 0.20 0.33 0.48 0.67 0.85 0.92 0.96 0.97 0.91 0.89 0.87 0.87 0.82 0.70 0.57 0.54 0.54 0.50 0.47 0.42 0.36 0.34 0.34 0.38 0.40 0.40 0.40 0.39 0.36 0.34 0.35 0.38 0.38 0.35", "r²SCAN, half a hole": "0.00 0.00 0.00 0.01 0.04 0.08 0.16 0.25 0.35 0.48 0.60 0.74 0.90 1.01 0.99 0.98 0.98 1.04 1.14 1.13 0.89 0.73 0.72 0.70 0.68 0.62 0.52 0.46 0.42 0.46 0.48 0.47 0.47 0.47 0.45 0.40 0.40 0.43 0.44 0.40 0.37", "LAK, whole hole": "0.00 0.00 0.00 0.00 0.01 0.04 0.11 0.23 0.36 0.50 0.68 0.84 0.88 0.92 0.95 0.89 0.86 0.84 0.83 0.79 0.66 0.54 0.52 0.53 0.49 0.45 0.40 0.34 0.33 0.33 0.37 0.39 0.39 0.38 0.37 0.35 0.33 0.35 0.37 0.37 0.34"}, "peaks_in_eV_(and_Mb)": {"r²SCAN, whole hole": "534.8 (0.98), 543.4 (0.40), 547.2 (0.39)", "r²SCAN, half a hole": "537.2 (1.17), 542.8 (0.48), 546.8 (0.44)", "LAK, whole hole": "534.9 (0.95), 543.5 (0.39), 547.2 (0.37)"}, "edge_eV": {"r²SCAN, whole hole": 531.67, "r²SCAN, half a hole": 531.48, "LAK, whole hole": 531.57}, "mean_energy_eV": {"r²SCAN, whole hole": 538.42, "r²SCAN, half a hole": 538.6, "LAK, whole hole": 538.36}}, "absorption_with_the_defect": {"cross-section_in_Mb_at_every_0.5_eV_from_528_eV": {"r²SCAN, whole hole": "0.00 0.00 0.00 0.00 0.00 0.00 0.00 0.01 0.02 0.05 0.12 0.21 0.33 0.47 0.59 0.77 0.95 0.98 0.97 0.93 0.91 0.99 0.99 0.92 0.90 1.09 1.32 1.14 0.77 0.54 0.44 0.41 0.41 0.41 0.39 0.37 0.37 0.36 0.35 0.35 0.37", "r²SCAN, half a hole": "0.00 0.00 0.00 0.00 0.00 0.00 0.01 0.02 0.05 0.09 0.14 0.21 0.30 0.37 0.48 0.66 0.80 0.86 0.89 0.90 0.96 1.05 1.01 0.80 0.68 0.72 0.89 1.33 1.67 1.34 0.90 0.73 0.66 0.58 0.52 0.50 0.48 0.44 0.44 0.45 0.44", "LAK, whole hole": "0.00 0.00 0.00 0.00 0.00 0.00 0.00 0.01 0.02 0.05 0.12 0.21 0.33 0.46 0.58 0.74 0.91 0.97 0.97 0.93 0.88 0.94 0.97 0.92 0.91 1.06 1.28 1.10 0.75 0.55 0.44 0.40 0.40 0.40 0.39 0.37 0.37 0.36 0.35 0.35 0.36"}, "peaks_in_eV_(and_Mb)": {"r²SCAN, whole hole": "536.4 (0.99), 538.7 (1.01), 541.0 (1.33)", "r²SCAN, half a hole": "538.7 (1.06), 542.0 (1.67)", "LAK, whole hole": "536.5 (0.97), 538.8 (0.97), 541.0 (1.28)"}, "edge_eV": {"r²SCAN, whole hole": 533.71, "r²SCAN, half a hole": 533.69, "LAK, whole hole": 533.69}, "mean_energy_eV": {"r²SCAN, whole hole": 539.85, "r²SCAN, half a hole": 540.49, "LAK, whole hole": 539.85}}, "change_from_the_perfect_film_eV": {"edge": {"r²SCAN, whole hole": 2.04, "r²SCAN, half a hole": 2.21, "LAK, whole hole": 2.13}, "mean energy": {"r²SCAN, whole hole": 1.43, "r²SCAN, half a hole": 1.89, "LAK, whole hole": 1.49}}, "run_times": ["r²SCAN ground state, with core levels and field gradients, in VASP, 2 runs (150 to 151 atoms): 434 to 481 s each on 16 vCPUs (AMD EPYC).", "r²SCAN single point with a core hole, and its absorption at that density, in VASP, 2 runs (150 to 151 atoms): 1,542 to 1,935 s each on 16 vCPUs (AMD EPYC).", "r²SCAN single point with half a core hole, and its absorption at that density, in VASP, 2 runs (150 to 151 atoms): 1,241 to 1,311 s each on 16 vCPUs (AMD EPYC).", "LAK single point with a core hole, and its absorption at that density, in VASP, 2 runs (150 to 151 atoms): 1,146 to 1,778 s each on 16 vCPUs (AMD EPYC).", "LAK ground state, with core levels and field gradients, in VASP, 2 runs (150 to 151 atoms): 434 to 732 s each on 16 vCPUs (AMD EPYC)."]}